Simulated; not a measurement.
{"formula": "AgIrO4", "space_group": "P-1", "property": "plasma frequency and Fermi velocity", "method": {"name": "r²SCAN", "program": "The DFT code and BoltzTraP2 26.3.1", "known_error": "In our tests on 28 metals, its plasma frequencies missed the measured ones by 13% in the median and were mostly too high, most of all in the magnets Fe and FeSn, at 1.7 and 2.6 times the measured."}, "notes": ["BoltzTraP2 interpolated the bands from 1010 irreducible k-points. The sums over the Fermi surface are at 300 K, without spin–orbit coupling. The plasma frequency is Drude's, unscreened. All electrons are taken to have one mean free path λ, which isn't calculated. Correlations that make electrons heavier are left out.", "These are the figures of the magnetic order that is given, and can change much with that order.", "The remaining notes are on the crystal's structure and ground state.", "Without a U, r²SCAN can turn an insulating oxide or halide with moments into a metal.", "r²SCAN can give a metal moments that are too large, or that the real one lacks, and can choose the wrong order."], "caution": "Some of these results are doubtful; see the notes after them.", "structure": {"cell": {"a": 5.126, "b": 5.299, "c": 6.245, "alpha": 67.43, "beta": 74.26, "gamma": 86.25}, "sites": [["Ag", "2i", 0.1548, 0.3569, 0.3083], ["Ir", "2i", 0.2901, 0.0808, 0.8493], ["O", "2i", 0.0153, 0.1464, 0.1131], ["O", "2i", 0.2173, 0.4013, 0.6301], ["O", "2i", 0.4151, 0.7649, 0.0827], ["O", "2i", 0.439, 0.9895, 0.4154]], "relaxed_in": "r²SCAN", "starting_structure": "a calculated one from the Alexandria database"}, "values": {"plasma_frequency_eV": 0.75, "rms_fermi_velocity_1e5_m_per_s": 1.1, "resistivity_times_mean_free_path_1e-16_ohm_m2": 103, "lowest_plasma_frequency_eV": 0.61, "highest_plasma_frequency_eV": 0.9, "resistivity_times_mean_free_path_along_best_axis_1e-16_ohm_m2": 74.9, "resistivity_times_mean_free_path_along_worst_axis_1e-16_ohm_m2": 153}, "ground_state": {"method": "r²SCAN", "program": "dft", "energy_above_hull_meV_per_atom": 93, "magnetic_order": "antiferromagnetic", "kind_of_order_is_decided_in_this_method": false}, "notes_on_the_results": {"notes": ["The plasma frequency is 0.90 eV at 19° from [1−10], 0.71 at 20° from c and 0.61 at 12° from [110], with a root mean square of 0.75. On their own k-mesh, these sums have 0.22 states per eV and atom at the Fermi level.", "The resistivity times λ is 74.9 × 10⁻¹⁶ Ω m² at 13° from [1−10], 109 at 16° from c and 153 at 13° from [110], with a harmonic mean of 103.", "In this method it has few carriers, whose number rests on a slight overlap of the bands, so these figures are only rough.", "The remaining notes are on the crystal's structure and ground state.", "The magnetic order is undecided, since the lowest states are too close to rank with confidence.", "Spin–orbit coupling takes the ground state's largest spin moment from 0.29 to 0.20 μB."]}, "run_times": {"this_property": ["r²SCAN single point with band energies, 7 runs (24 atoms, 336 k-points, spin-polarised): from 72 s (bands at 141 k-points) to 2.2 min (bands at 320 k-points) on 16 vCPUs, summing to 12 min.", "BoltzTraP2, band interpolation and Boltzmann transport, 3 runs (24 atoms, 16 bands): from 5 s (141 irreducible k-points) to 8 s (1,010 irreducible k-points) on 4 vCPUs (AMD EPYC), summing to 18 s.", "Together these used 3.3 vCPU-hours."]}}